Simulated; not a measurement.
{"material": "amorphous Sb₂₂As₁₄Se₆₄", "nominal_atomic_percent": {"As": 14.0, "Sb": 22.0, "Se": 64.0}, "how_its_cells_were_made": "A learned potential (a NEP) cooled 6 melts of about 100 atoms (starting temperature 1200 K) at 0.7 K/ps, under 0.3 GPa, and another, PET-MAD, annealed them. VASP, in r²SCAN+rVV10 without spin, then relaxed each glass's atoms and volume at 0 K. The melts were cooled under a load, which was chosen to bring six trial glasses near their measured densities. So fast a quench leaves more disorder than a real glass has, and the composition may really crystallise or unmix.", "cell": "Number 2 of 6. One cell's values scatter about the glass's.", "atoms_in_the_cell": {"As": 14, "Sb": 22, "Se": 64}, "structure": {"method": "A learned potential's quench, last relaxed in r²SCAN+rVV10 by our DFT code.", "cubic_cell_side_angstrom": 14.408, "positions_angstrom": {"As": [[7.86, 12.72, 1.46], [3.45, 3.96, 0.46], [8.43, 8.3, 10.37], [13.47, 8.93, 3.82], [3.98, 10.54, 8.96], [8.97, 4.85, 7.5], [0.65, 0.35, 10.22], [0.31, 12.97, 4.68], [7.58, 1.87, 8.96], [3.06, 14.25, 6.41], [9.32, 12.6, 9.25], [10.47, 4.48, 1.96], [4.06, 1.61, 8.86], [0.04, 8.32, 10.39]], "Sb": [[8.68, 14.25, 4.6], [0.15, 14.36, 14.16], [4.75, 11.57, 0.63], [9.87, 1.1, 12.34], [9.19, 7.24, 14.02], [4.65, 7.69, 2.72], [11.03, 4.17, 10.58], [12.93, 10.56, 8.24], [12.82, 5.19, 4.84], [10.97, 10.86, 2.52], [14.34, 5.78, 13.07], [1.87, 4.31, 9.93], [4.94, 7.34, 8.82], [5.61, 7.54, 12.88], [5.74, 1.37, 1.27], [7.12, 4.35, 4.0], [12.39, 11.22, 13.57], [3.08, 10.7, 5.14], [1.5, 5.14, 2.87], [2.89, 4.97, 6.23], [3.74, 14.03, 12.52], [7.46, 7.85, 5.69]], "Se": [[3.53, 8.87, 10.62], [13.11, 7.54, 5.78], [11.24, 4.12, 7.98], [0.01, 13.46, 7.09], [2.41, 7.01, 4.73], [5.92, 0.36, 9.8], [13.33, 11.73, 1.55], [2.09, 0.18, 4.25], [2.2, 10.85, 0.37], [4.49, 3.92, 9.51], [7.37, 14.37, 14.17], [3.64, 14.22, 0.92], [0.87, 2.2, 8.65], [12.17, 14.27, 7.16], [11.64, 2.36, 1.78], [7.45, 9.31, 12.33], [9.99, 13.61, 2.39], [6.5, 13.6, 3.35], [5.91, 9.0, 0.73], [11.71, 8.37, 2.23], [12.25, 10.75, 4.9], [1.17, 2.75, 1.3], [1.47, 6.05, 8.08], [2.23, 8.64, 1.95], [9.15, 3.6, 5.43], [6.0, 5.86, 6.44], [2.53, 6.73, 0.52], [8.96, 11.83, 5.61], [10.73, 5.06, 14.06], [2.6, 9.38, 7.31], [13.35, 2.69, 0.22], [8.42, 3.13, 2.01], [12.42, 1.4, 5.42], [0.73, 3.73, 5.04], [9.65, 7.06, 6.89], [11.65, 12.29, 9.78], [13.98, 8.32, 12.78], [2.42, 5.62, 12.24], [10.25, 7.37, 11.63], [2.66, 13.54, 9.86], [13.56, 5.19, 10.63], [8.26, 2.81, 11.07], [4.68, 1.63, 6.47], [6.15, 9.6, 8.28], [12.34, 8.23, 9.2], [1.62, 12.41, 12.92], [13.37, 5.81, 2.4], [6.93, 6.38, 10.28], [7.12, 5.66, 13.87], [12.93, 14.26, 3.7], [8.72, 13.29, 11.43], [1.18, 1.58, 12.28], [11.87, 1.72, 10.81], [9.93, 10.99, 0.01], [5.14, 11.8, 12.52], [0.32, 10.72, 10.1], [4.66, 12.44, 6.2], [9.22, 0.35, 8.05], [3.9, 3.35, 2.72], [5.28, 9.8, 4.12], [4.94, 2.74, 13.52], [7.85, 6.74, 3.27], [8.58, 10.5, 3.76], [12.47, 13.7, 12.79]]}}, "density": {"method": "The volume that VASP's r²SCAN+rVV10 gave after the learned potential's quench.", "known_error": "It was about 4% under the measured density in 32 chalcogenide glasses and films.", "g_per_cm3": 4.88}, "thermal_conductivity": {"method": "Calculated by the harmonic theory of Allen and Feldman, in r²SCAN+rVV10 without spin, by our plane-wave PAW DFT code. That relaxed the cell's atoms again at its volume, to 0.003 eV/Å, and found its force constants by perturbation theory, at 300 eV and Γ. They were interpolated to 4×4×4 wavevectors. The long-ranged forces of the Born charges are left out in this cell, where the filled and empty levels at that k-point, which may be a defect's, lie within 0.5 eV, and the levels there are smeared by 0.05 eV. A mode's diffusivity sums its couplings to the others by the heat flux, and we gave that sum's delta function a Gaussian's standard deviation of 0.36 meV, which is four spacings of the lower half of the modes. The modes have Bose–Einstein statistics, and the structure is frozen at every temperature. Anharmonicity, the long free paths of sound waves, any electrons' heat and a film's interfaces are left out.", "known_error": "It usually reads low, and it failed its check on changes. For about 35 chalcogenide glasses and films at room temperature, it gave a median of about 0.75 of the measured value, and 0.6 to 1.15 for eight in ten. Most bulk selenides read about 0.7, as did Ge₂Sb₂Te₅, the best-measured film, while one laboratory's films and two Te-rich glasses mostly read high. It followed the changes among bulk Ge–Ga–Se glasses, but among like tellurides it did worse than assuming none. Other temperatures are unchecked, and many such glasses soften or crystallise below 600 K.", "cautions": ["Some of these results are doubtful; see the notes after them."], "at_300_k_w_per_m_k": 0.155, "along_x_y_and_z_at_300_k_w_per_m_k": [0.169, 0.147, 0.147], "by_temperature_w_per_m_k": {"100 K": 0.141, "150 K": 0.149, "200 K": 0.152, "250 K": 0.154, "300 K": 0.155, "400 K": 0.155, "500 K": 0.156, "600 K": 0.156}, "notes_on_the_results": {"cautions": ["In this cell, some interpolated modes away from Γ are imaginary, and are left out."]}}, "run_times": ["r²SCAN+rVV10 relaxation, perturbation theory and Allen–Feldman sums in our DFT code (100 atoms): 1,203 s on 16 vCPUs (AMD EPYC)."]}